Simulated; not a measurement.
{"material": "amorphous SiO₂/largely crystalline HfO₂ with an oxide layer of 75% Gd and 25% Ge", "family": "dipole layers between amorphous silica and largely crystalline hafnia", "design": {"dopant": "Ge", "codopant": "Gd", "share": 75}, "added_cations_1e14_per_cm2": {"Gd": 5.44, "Ge": 1.81}, "method": "Learned potentials made this structure. NEP89 quenched the two films, and PET-MAD relaxed them, and then, with every mass set to 25 u, melted the middle of the stack at 5000 K, held it at 3200 K for 4.5 ps, cooled it to 1400 K in 9 ps and then to 100 K, and relaxed it. r²SCAN in VASP at 420 eV (PAW, Γ point, dipole correction) then relaxed it for up to 12 steps, towards 0.12 eV/Å. Atoms tagged 0 stayed where the potentials put them, and those tagged 2 moved as one body. A threshold shift is the vacuum step of a blank, which is the same stack with a layer of HfO₂, less this stack's. The learned potential is poor for open 4f shells, so it melted Y in place of Gd, and only the DFT relaxation tells the two apart. There Gd is trivalent, with its 4f electrons held in the core, so their levels are left out of the gap. Our DFT code has no PAW file of Eu, Gd or Yb with 4f in the core, so VASP calculated these cells. The undoped ones are our DFT code's.", "check_against_measurements": "This method missed its check: for six elements, differences between mean shifts were 0.32 V off, where 0.25 was allowed and predicting no change gives 0.44. That supports a large change's direction, and not its size. The other quantities are unchecked. Measured with Gd alone, in other stacks: about −0.35 V from a cap of unknown dose, though +0.11 V without the gate's silicon overlayer (Caraveo-Frescas et al., Applied Physics Letters, 2012). No measured shift was compared for Ge.", "limits": "There is no silicon channel, gate metal or fixed charge, and the layer was put at the interface by hand. The potentials have no explicit long-range electrostatics. PET-MAD's energies favour large dipoles more than r²SCAN's do, so it probably exaggerates differences between layers. The slab's free faces can set its gap. The melt's height is fixed by an assumed volume for each oxide, which the added thickness mostly repeats.", "note": "This is one small glass. Its step scatters from glass to glass by 0.6 to 1.2 V, depending on the layer, so only the mean of many is a prediction. A state's shares are of its weight inside VASP's PAW spheres, and another division would give other shares.", "zero_of_the_shifts": "The blank only adds HfO₂ to HfO₂, which should shift nothing, yet its vacuum step lies 0.26 ± 0.05 V from that of the stack with no layer, for an unknown cause. So the zero of these shifts is unsure by about that much, and those from the blank were mostly more negative than the measured ones.", "threshold_shift_of_all_cells_V": {"mean": -0.382, "standard_error": 0.074, "cells": 127, "mean_from_the_stack_with_no_layer": -0.122}, "r2SCAN": {"vacuum_step_hafnia_less_silica_eV": -2.066, "slab_gap_eV": 3.976, "highest_filled_state_shares": {"Si": 0.0, "O": 0.94, "Hf": 0.01, "Gd": 0.05, "Ge": 0.0}, "lowest_empty_state_shares": {"Si": 0.0, "O": 0.14, "Hf": 0.86, "Gd": 0.0, "Ge": 0.0}, "threshold_shift_V": -0.017, "largest_force_left_eV_per_angstrom": 0.112, "dopants": {"Gd": {"effective_coordination_number": 5.28, "oxygen_bond_angstrom": 2.286, "share_of_its_oxygens_on_Si": 0.42, "share_of_its_oxygens_on_Hf": 0.58}, "Ge": {"effective_coordination_number": 3.89, "oxygen_bond_angstrom": 1.76, "share_of_its_oxygens_on_Si": 0.25, "share_of_its_oxygens_on_Hf": 0.5}}, "Si_O_Si_bridges": 42, "oxygens_on_one_Si": 12, "O_O_bonds": 0}, "structure_from_the_learned_potentials": {"cell_angstrom": [10.5, 10.5, 29.0], "elements": "Si Si Si O O Si O Si O O O O O Si O Si O Si O O O Si O O Si O O O O O Si Si Si O Si Si O Si O O O O Si O Si O O O O O Si Si O O O Si Si O O O Si O O Si O O O O O O O O Hf O O O Hf O O O O O O O O O O O Hf Hf O O O O Hf O Hf Hf Hf Hf Hf O O O O Hf O Hf O Hf Hf O O O O Hf O O Hf O Hf Hf Hf O O Hf Hf O Hf Hf O O O O Hf O O O O O O O O O Gd Gd Gd O Ge Gd O Gd Ge O O O O O O O Gd O O O O", "tags": "100000100111101010100010000011111100110000011010001111111110111101101000122212212212222111111221112121211212122211211122211221112212212111221221111111111111111111111", "positions_angstrom": [[4.135, 5.519, 11.768], [4.351, 6.326, 8.72], [2.448, 8.462, 7.871], [2.838, 4.144, 6.031], [7.627, 9.33, 5.173], [5.653, 1.527, 7.62], [5.076, 0.824, 8.926], [7.677, 0.293, 5.867], [6.146, 0.677, 6.301], [0.347, 2.16, 11.152], [4.444, 0.28, 13.725], [4.152, 6.308, 10.348], [2.476, 7.571, 14.306], [7.079, 5.138, 5.973], [6.426, 9.653, 12.535], [1.261, 4.443, 6.281], [1.952, 3.727, 10.199], [0.442, 7.311, 6.221], [4.24, 10.108, 10.993], [1.574, 8.473, 6.487], [0.241, 3.421, 5.479], [9.214, 2.897, 5.796], [8.548, 5.616, 12.107], [8.537, 1.519, 5.137], [8.112, 7.9, 5.803], [5.745, 7.101, 8.561], [7.882, 7.853, 7.424], [10.353, 6.924, 7.672], [9.696, 4.338, 9.942], [4.084, 3.736, 14.422], [0.288, 7.354, 9.211], [9.67, 1.076, 11.12], [10.212, 8.652, 11.679], [1.041, 6.094, 9.867], [7.291, 6.694, 8.413], [4.309, 4.074, 6.709], [1.045, 7.906, 12.198], [5.167, 0.159, 12.246], [3.362, 9.729, 8.219], [4.557, 2.524, 7.022], [8.149, 4.062, 5.412], [8.451, 0.153, 7.285], [8.473, 1.536, 8.154], [9.714, 7.915, 10.285], [3.734, 0.174, 9.528], [7.405, 5.312, 7.565], [1.396, 8.509, 9.09], [3.285, 7.091, 7.785], [7.002, 2.208, 8.223], [9.685, 7.836, 5.369], [1.626, 6.743, 13.186], [8.367, 4.94, 10.658], [7.796, 6.262, 9.864], [4.738, 4.024, 11.521], [8.733, 1.298, 12.413], [6.128, 3.212, 11.84], [3.213, 7.291, 15.71], [8.956, 1.175, 9.654], [0.446, 5.883, 13.813], [4.376, 4.826, 8.144], [1.944, 2.239, 10.89], [5.251, 6.033, 12.965], [2.724, 2.049, 12.242], [0.767, 4.553, 9.488], [0.984, 4.418, 7.9], [2.501, 1.189, 9.757], [2.685, 5.751, 12.409], [9.368, 2.627, 7.394], [5.799, 1.639, 11.852], [7.318, 6.586, 5.239], [1.026, 5.926, 5.643], [5.529, 4.662, 5.784], [0.774, 9.982, 19.714], [3.777, 6.39, 22.041], [6.264, 1.144, 23.8], [3.777, 9.89, 22.043], [6.669, 2.838, 19.635], [6.306, 6.39, 21.843], [1.059, 6.386, 21.864], [5.439, 2.785, 18.094], [6.263, 4.642, 23.797], [3.465, 1.136, 23.861], [5.084, 1.123, 20.172], [8.704, 8.138, 23.863], [1.019, 4.637, 23.82], [6.264, 8.147, 23.793], [9.033, 2.883, 22.049], [3.051, 5.816, 16.269], [6.298, 9.765, 19.671], [3.737, 7.975, 18.567], [5.356, 6.672, 18.051], [2.945, 3.163, 18.85], [7.126, 8.609, 14.976], [6.306, 9.897, 21.839], [2.316, 6.387, 23.444], [7.493, 0.87, 19.473], [1.146, 6.526, 19.764], [9.212, 4.624, 18.222], [10.151, 1.135, 22.343], [8.25, 0.753, 17.495], [7.557, 9.888, 23.428], [2.887, 6.105, 19.009], [1.06, 9.888, 21.863], [9.345, 4.178, 16.158], [4.822, 7.727, 15.54], [2.315, 2.886, 23.443], [10.337, 6.475, 18.252], [10.148, 4.635, 22.346], [5.038, 8.082, 20.225], [7.557, 6.388, 23.43], [2.316, 9.887, 23.444], [9.033, 9.886, 22.047], [10.249, 8.133, 20.232], [2.13, 0.811, 19.122], [6.308, 2.886, 21.841], [1.207, 2.734, 19.689], [3.733, 1.133, 16.393], [5.269, 4.647, 20.129], [7.556, 2.884, 23.43], [3.464, 8.137, 23.86], [4.895, 4.64, 22.324], [6.677, 6.961, 16.129], [6.465, 6.27, 19.744], [1.061, 2.882, 21.861], [3.779, 2.889, 22.045], [8.942, 8.07, 18.577], [3.952, 1.382, 18.357], [4.783, 9.85, 18.228], [4.894, 8.141, 22.322], [4.896, 1.14, 22.323], [9.66, 1.206, 16.109], [1.02, 8.139, 23.821], [8.703, 4.634, 23.861], [5.807, 5.099, 15.925], [10.149, 8.138, 22.346], [0.162, 4.588, 20.056], [7.804, 4.708, 19.722], [2.148, 8.443, 19.67], [1.02, 1.139, 23.821], [8.706, 1.134, 23.862], [7.706, 6.14, 14.603], [9.034, 6.387, 22.051], [3.463, 4.639, 23.859], [9.893, 9.853, 18.221], [8.068, 10.474, 13.948], [9.253, 4.728, 13.972], [2.976, 2.009, 14.326], [2.822, 8.42, 16.834], [10.456, 2.758, 16.199], [5.14, 10.01, 15.744], [1.015, 2.874, 14.885], [4.162, 4.709, 17.715], [5.494, 4.656, 14.265], [7.026, 0.691, 15.909], [6.695, 3.684, 13.354], [7.393, 9.287, 17.836], [7.271, 3.73, 10.796], [7.913, 6.421, 17.733], [8.195, 2.785, 18.159], [7.589, 8.031, 20.023], [7.225, 7.46, 12.915], [10.489, 10.174, 11.261], [0.342, 3.165, 17.906], [9.049, 8.674, 12.82], [10.388, 1.237, 20.263]]}, "structure_after_r2SCAN": {"cell_angstrom": [10.5, 10.5, 29.0], "elements": "Si Si Si O O Si O Si O O O O O Si O Si O Si O O O Si O O Si O O O O O Si Si Si O Si Si O Si O O O O Si O Si O O O O O Si Si O O O Si Si O O O Si O O Si O O O O O O O O Hf O O O Hf O O O O O O O O O O O Hf Hf O O O O Hf O Hf Hf Hf Hf Hf O O O O Hf O Hf O Hf Hf O O O O Hf O O Hf O Hf Hf Hf O O Hf Hf O Hf Hf O O O O Hf O O O O O O O O O Gd Gd Gd O Ge Gd O Gd Ge O O O O O O O Gd O O O O", "tags": "100000100111101010100010000011111100110000011010001111111110111101101000122212212212222111111221112121211212122211211122211221112212212111221221111111111111111111111", "positions_angstrom": [[4.084, 5.373, 11.68], [4.351, 6.326, 8.72], [2.448, 8.462, 7.871], [2.838, 4.144, 6.031], [7.627, 9.33, 5.173], [5.653, 1.527, 7.62], [5.056, 0.841, 8.926], [7.677, 0.293, 5.867], [6.146, 0.677, 6.301], [0.346, 2.138, 11.196], [4.354, 0.174, 13.584], [4.152, 6.275, 10.338], [2.49, 7.519, 14.038], [7.079, 5.138, 5.973], [6.374, 9.537, 12.459], [1.261, 4.443, 6.281], [1.904, 3.722, 10.175], [0.442, 7.311, 6.221], [4.165, 10.016, 10.917], [1.574, 8.473, 6.487], [0.241, 3.421, 5.479], [9.214, 2.897, 5.796], [8.522, 5.458, 12.037], [8.537, 1.519, 5.137], [8.112, 7.9, 5.803], [5.745, 7.101, 8.561], [7.882, 7.853, 7.424], [10.353, 6.924, 7.672], [9.643, 4.242, 9.859], [4.0, 3.462, 14.56], [0.259, 7.36, 9.199], [9.651, 1.071, 11.124], [10.162, 8.621, 11.611], [0.92, 6.072, 9.898], [7.291, 6.694, 8.413], [4.309, 4.074, 6.709], [0.993, 7.82, 12.035], [5.13, 0.045, 12.14], [3.362, 9.729, 8.219], [4.557, 2.524, 7.022], [8.149, 4.062, 5.412], [8.451, 0.153, 7.285], [8.473, 1.536, 8.154], [9.635, 7.971, 10.19], [3.704, 0.184, 9.494], [7.405, 5.312, 7.565], [1.407, 8.478, 9.1], [3.285, 7.091, 7.785], [7.002, 2.208, 8.223], [9.685, 7.836, 5.369], [1.587, 6.647, 13.0], [8.315, 4.835, 10.575], [7.771, 6.215, 9.862], [4.685, 3.891, 11.367], [8.688, 1.304, 12.391], [6.07, 3.068, 11.697], [3.22, 7.128, 15.412], [8.974, 1.167, 9.646], [0.43, 5.817, 13.696], [4.376, 4.826, 8.144], [1.924, 2.233, 10.838], [5.152, 5.804, 12.925], [2.779, 2.048, 12.143], [0.711, 4.537, 9.466], [0.984, 4.418, 7.9], [2.452, 1.185, 9.696], [2.61, 5.586, 12.274], [9.368, 2.627, 7.394], [5.767, 1.496, 11.684], [7.318, 6.586, 5.239], [1.026, 5.926, 5.643], [5.529, 4.662, 5.784], [0.64, 9.688, 19.468], [3.622, 6.084, 21.771], [6.109, 0.838, 23.53], [3.622, 9.584, 21.772], [6.524, 2.532, 19.406], [6.151, 6.085, 21.573], [0.904, 6.08, 21.594], [5.318, 2.47, 17.872], [6.108, 4.336, 23.527], [3.31, 0.831, 23.59], [4.943, 0.837, 19.953], [8.549, 7.832, 23.593], [0.864, 4.331, 23.55], [6.109, 7.841, 23.523], [8.878, 2.578, 21.778], [2.942, 5.678, 15.973], [6.158, 9.447, 19.44], [3.614, 7.688, 18.308], [5.216, 6.423, 17.812], [2.79, 2.876, 18.593], [7.12, 8.434, 14.866], [6.151, 9.591, 21.569], [2.161, 6.082, 23.173], [7.337, 0.553, 19.273], [1.018, 6.231, 19.492], [9.062, 4.322, 18.06], [9.996, 0.829, 22.073], [8.128, 0.442, 17.346], [7.402, 9.583, 23.158], [2.736, 5.823, 18.706], [0.905, 9.583, 21.592], [9.128, 3.907, 16.027], [4.837, 7.462, 15.229], [2.16, 2.58, 23.173], [10.2, 6.178, 18.013], [9.993, 4.329, 22.076], [4.872, 7.786, 19.974], [7.402, 6.082, 23.16], [2.16, 9.582, 23.174], [8.878, 9.58, 21.776], [10.113, 7.834, 19.988], [2.005, 0.524, 18.963], [6.153, 2.581, 21.57], [1.074, 2.419, 19.441], [3.528, 0.865, 16.243], [5.115, 4.363, 19.87], [7.401, 2.579, 23.159], [3.309, 7.832, 23.59], [4.74, 4.334, 22.054], [6.644, 6.767, 15.962], [6.319, 5.965, 19.485], [0.906, 2.576, 21.591], [3.624, 2.583, 21.774], [8.805, 7.764, 18.383], [3.812, 1.107, 18.172], [4.659, 9.581, 18.04], [4.739, 7.836, 22.052], [4.741, 0.834, 22.053], [9.481, 0.898, 15.856], [0.865, 7.833, 23.55], [8.548, 4.329, 23.591], [5.799, 4.901, 15.777], [9.994, 7.832, 22.075], [0.01, 4.282, 19.803], [7.64, 4.387, 19.521], [1.978, 8.14, 19.346], [0.865, 0.833, 23.55], [8.551, 0.828, 23.592], [7.735, 5.976, 14.509], [8.879, 6.081, 21.781], [3.308, 4.333, 23.588], [9.762, 9.544, 17.989], [8.047, 10.367, 13.905], [9.319, 4.522, 13.845], [2.772, 1.794, 14.232], [2.903, 8.288, 16.533], [10.22, 2.478, 15.992], [5.006, 9.767, 15.55], [0.71, 2.738, 14.624], [4.027, 4.413, 17.362], [5.374, 4.404, 14.168], [6.865, 0.482, 15.843], [6.571, 3.473, 13.24], [7.262, 8.962, 17.64], [7.215, 3.634, 10.685], [7.759, 6.114, 17.629], [8.096, 2.459, 18.003], [7.443, 7.726, 19.819], [7.202, 7.304, 12.813], [10.466, 10.164, 11.299], [0.2, 2.823, 17.678], [9.022, 8.583, 12.762], [10.233, 0.929, 20.006]]}, "run_times": ["melt and quench of 2 cells with the learned potential PET-MAD, 64 runs (165 atoms): 3,140 to 6,475 s each on 4 vCPUs (AMD EPYC, Intel Xeon).", "r²SCAN relaxation in VASP, 128 runs (165 atoms): 1,196 to 7,557 s each on 16 vCPUs (AMD EPYC, Intel Xeon).", "HSE06 single point in VASP, 4 runs (165 atoms): 1,632 to 2,377 s each on 16 vCPUs (AMD EPYC)."]}